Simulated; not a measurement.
{"formula": "CaAl2Br8", "space_group": "C2/c", "property": "relaxed structure and formation energy", "method": {"name": "r²SCAN+rVV10", "program": "dft", "known_error": "On crystals of molecules or chains in our tests, it missed measured formation enthalpies by 0.07 eV per atom and volumes by 3% on average. Its competing phases and elements may have used any of our builds. Put on one zero, their energies agreed within 0.13 meV per atom in nine of ten, but about one magnetic run in fifty ended in another state."}, "notes": ["The hull is built from a list of measured and predicted phases of these elements, in the same method. Most of those were relaxed by a learned potential and then loosely by DFT, which in a few left the potential's cell as it was.", "A label such as Br1 counts that element's sites, in the structure's order.", "The formation energy is relative to fcc Ca, fcc Al and solid Br₂.", "The gap of a halide in r²SCAN+rVV10 is typically 25 to 35% too narrow, by our tests."], "caution": "Some of these results are doubtful; see the notes after them.", "values": {"formation_energy_eV_per_atom": -1.544, "energy_above_hull_meV_per_atom": 0, "cohesive_energy_eV_per_atom": 3.5, "band_gap_eV": 4.65, "gap_is_direct": true, "least_direct_gap_eV": 4.65, "density_g_per_cm3": 3.43, "volume_Å3_per_atom": 32.28, "magnetic_order": "none", "dimensions_of_bonding": 1, "is_polar": false, "nearest_neighbours_Å": {"Al–Br": 2.26, "Ca–Br": 2.89}, "neighbours": {"Ca": "6 Br (2 at 2.89, 2 at 2.90 and 2 at 2.92 Å) [CaBr₆ octahedron, angles 79 to 100°]", "Al": "4 Br (1 at 2.26, 1 at 2.33 and 2 at 2.34 Å) [AlBr₄ tetrahedron, angles 104 to 113°]", "Br1": "1 Al at 2.33 Å and 1 Ca at 2.92 Å", "Br2": "1 Al at 2.34 Å and 1 Ca at 2.90 Å", "Br3": "1 Al at 2.26 Å", "Br4": "1 Al at 2.34 Å and 1 Ca at 2.89 Å"}, "shortest_distances_of_other_pairs_Å": {"Ca–Al": 3.64}, "lowest_mixture_of_other_formulas": [{"formula": "AlBr3", "space_group": "C2/m", "share_of_atoms": 0.727, "formation_energy_eV_per_atom": -1.246, "structure_is_by_analogy": true}, {"formula": "CaBr2", "space_group": "R-3m", "share_of_atoms": 0.273, "formation_energy_eV_per_atom": -2.298, "structure_is_from": "Alexandria"}], "energy_above_that_mixture_meV_per_atom": -11}, "structure": {"cell": {"a": 18.543, "b": 8.13, "c": 12.748, "beta": 132.35}, "sites": [["Ca", "4e", 0, -0.0253, 0.25], ["Al", "8f", 0.0923, 0.266, 0.5336], ["Br", "8f", 0.0691, 0.2354, 0.1793], ["Br", "8f", 0.0986, 0.2743, 0.723], ["Br", "8f", 0.1641, 0.4956, 0.5403], ["Br", "8f", 0.1694, 0.029, 0.5464]], "relaxed_in": "r²SCAN+rVV10", "before_relaxation": {"source": "a calculated one from the Alexandria database", "space_group": "C2/c", "cell": {"a": 19.142, "b": 9.521, "c": 12.565, "beta": 127.69}, "sites": [["Ca", "4e", 0, 0.0023, 0.25], ["Al", "8f", 0.0905, 0.2448, 0.5398], ["Br", "8f", 0.0577, 0.2181, 0.1512], ["Br", "8f", 0.0993, 0.2246, 0.735], ["Br", "8f", 0.1517, 0.4507, 0.5447], ["Br", "8f", 0.1606, 0.0498, 0.5253]]}}, "notes_on_the_results": {"notes": ["DFT reaches this structure both by itself and after a learned potential has taken the relaxation's first steps. No distortion of lower symmetry was looked for, except any that an order of spins or orbitals brings, so the crystal may be unstable against one.", "The crystal's relaxation moved far from the starting structure.", "Through its 6 Br, Ca shares edges with 2 Al, and corners with 2 Al. Through its 4 Br, Al shares an edge with 1 Ca, and a corner with 1 Ca.", "The strongest bonds, judged by their lengths, form chains, and the shortest contact between those is Br–Br at 3.79 Å.", "The AlBr₃ in the mixture lies 26 meV per atom below a measured form, which is in space group P2_1/c (COD 1557154).", "The CaBr₂ in the mixture lies 7 meV per atom below a measured form, which is in space group Pnnm (COD 4031227).", "Another structure of this formula, one built by analogy with a form of CaAl₂Cl₈, in space group I4_1/acd, lies 3 meV per atom above the crystal, which counts as a tie, and its volume is about 3% larger.", "No moments survive from a start with parallel spins.", "The band gap is direct, at Γ."]}, "run_times": {"relaxation_and_ground_state": ["The learned potential PET-MAD, first guess at the structure, which DFT may not use (22 atoms): 17 s on 4 vCPUs (Intel Xeon).", "r²SCAN+rVV10 single point, 2 runs (22 atoms, spin-polarised): 16 s (16 k-points) and 23 s (18 k-points) on 16 vCPUs (Intel Xeon).", "r²SCAN+rVV10 relaxation, 4 runs (22 atoms): from 12 s (8 k-points, 6 steps) to 23 s (18 k-points, 8 steps) on 16 vCPUs (Intel Xeon), summing to 60 s.", "r²SCAN+rVV10 single point with band energies, 2 runs (22 atoms, 18 k-points): 10 s (bands at 5 k-points) and 28 s (bands at 58 k-points) on 16 vCPUs (Intel Xeon).", "Together these used 38 vCPU-minutes."]}}